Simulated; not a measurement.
{"formula": "Li6NpO6", "space_group": "R-3m", "property": "relaxed structure and formation energy", "method": {"name": "r²SCAN", "program": "dft", "known_error": "On compounds of Pa to Cm in our tests, with or without rVV10, it missed over 50 measured formation enthalpies by 0.07 to 0.08 eV per atom and 147 volumes by 2.2% on average."}, "notes": ["A learned potential took the relaxation's first steps, and DFT finished it. No distortion of lower symmetry was looked for, except any that an order of spins or orbitals brings, so the crystal may be unstable against one.", "The values with spin–orbit coupling rest on a further run, with no atom moved and the spins started along c. All the others leave it out. With Pa to Cm we haven't tested the coupling's effect on the formation energy against measurement, and it can differ much between functionals and between programs.", "The hull is built from a list of measured and predicted phases of these elements, in the same method. Most of those were relaxed by a learned potential and then loosely by DFT, which in a few left the potential's cell as it was.", "In our tests the cohesive energies of Th to Cm missed by up to 1 eV per atom.", "The formation energy is relative to bcc Li, α-Np and O₂ molecules.", "Our list of phases has no other structure of this formula, so none was compared.", "A partly filled 5f shell has several states in r²SCAN, and a calculation can end in one that is up to 0.1 eV per atom above the lowest, with another gap and another ranking of the magnetic orders.", "The moments on neptunium are the spins alone, without the orbital moment, which opposes the spin and is usually as large or larger. The real moments on neptunium, and their order, may be quite different, or they may vanish.", "Neptunium has no stable isotope, so this crystal is radioactive.", "Its gap is called direct or indirect in the zone of the magnetic cell, which is twice as large as the crystal's primitive cell and folds its bands. r²SCAN puts the filled 5f levels of neptunium too high and the empty ones too low, so the real gap may be much wider than r²SCAN's, as it was by 1.5 to 2 eV in our tests of three dioxides.", "With spin–orbit coupling a gap in r²SCAN is usually too narrow, so it needn't be nearer the real one than the gap without.", "r²SCAN can choose the wrong magnetic order, or give one to a crystal that really has none."], "caution": "Some of these results are doubtful; see the notes after them.", "values": {"formation_energy_eV_per_atom": -2.495, "energy_above_hull_meV_per_atom": 0, "cohesive_energy_eV_per_atom": 4.87, "band_gap_eV": 2.3, "gap_is_direct": true, "least_direct_gap_eV": 2.3, "density_g_per_cm3": 4.24, "volume_Å3_per_atom": 11.29, "magnetic_order": "antiferromagnetic", "kind_of_order_is_decided_in_this_method": false, "net_moment_μB_per_formula_unit": 0.0, "formation_energy_with_spin_orbit_eV_per_atom": -2.518, "band_gap_with_spin_orbit_eV": 1.93, "dimensions_of_bonding": 3, "is_polar": false, "nearest_neighbours_Å": {"Li–O": 1.94, "Np–O": 2.07}, "neighbours": {"Li": "4 O (2 at 1.94 and 2 at 1.98 Å) [LiO₄, with angles of 89, 102 and 133°]", "Np": "6 O at 2.07 Å [NpO₆ octahedron, angles 84 to 96°]", "O": "4 Li (2 at 1.94 and 2 at 1.98 Å) and 1 Np at 2.07 Å"}, "shortest_distances_of_other_pairs_Å": {"Li–Li": 2.43, "Li–Np": 2.94}, "lowest_mixture_of_other_formulas": [{"formula": "Li4NpO5", "space_group": "I4/m", "share_of_atoms": 0.769, "formation_energy_eV_per_atom": -2.626, "structure_is_from": "the Materials Project"}, {"formula": "Li2O", "space_group": "Fm-3m", "share_of_atoms": 0.231, "formation_energy_eV_per_atom": -1.982, "structure_is_from": "the Materials Project"}], "energy_above_that_mixture_meV_per_atom": -17}, "structure": {"cell": {"a": 8.316, "c": 7.352}, "sites": [["Li", "18f", 0.354, 0, 0], ["Np", "3a", 0, 0, 0], ["O", "18h", 0.1232, 0.8768, 0.1464]], "relaxed_in": "r²SCAN", "before_relaxation": {"source": "a calculated one, made by putting other elements into a structure from the Materials Project or the Crystallography Open Database and relaxing it with the learned potential PET-OMat", "space_group": "R-3m", "cell": {"a": 8.38, "c": 7.414}, "sites": [["Li", "18f", 0.354, 0, 0], ["Np", "3a", 0, 0, 0], ["O", "18h", 0.1227, 0.8773, 0.1466]]}}, "notes_on_the_results": {"notes": ["The lowest orders that were compared lie within 1 meV per magnetic atom of each other, so in this method the crystal would order only below about 10 K, if at all, unless other pairs of spins couple more strongly.", "Through its 4 O, Li shares edges with 3 Li and 1 Np, and corners with 6 Li (Li–O–Li 96 to 136°) and 2 Np. Through its 6 O, Np shares edges with 6 Li, and corners with 12 Li.", "The relaxed crystal is itself among the listed phases, one built by analogy with a form of Li₆UO₆.", "The magnetic order is undecided, since the lowest states are too close to rank with confidence.", "The gap depends on the order: in r²SCAN and on the same k-points, another state, with a net moment of 1.0 μB per formula unit, has a gap that is 0.06 eV narrower."]}, "run_times": {"relaxation_and_ground_state": ["r²SCAN single point, 9 runs: from 7 s (13 atoms, 54 k-points, light settings) to 67 s (13 atoms, 350 k-points, spin-polarised) on 4 vCPUs (Intel Xeon), summing to 4.5 min.", "r²SCAN single point, 7 runs (spin-polarised): from 8 s (26 atoms, 3×3×3 k-mesh, light settings) to 47 s (52 atoms, 16 k-points, light settings) on 16 vCPUs, summing to 2.4 min.", "r²SCAN relaxation (13 atoms, 80 k-points, spin-polarised, 4 steps): 16 s on 16 vCPUs (Intel Xeon).", "r²SCAN single point with band energies, 2 runs (26 atoms, 175 k-points, spin-polarised): 27 s (bands at 40 k-points) and 28 s (bands at 44 k-points) on 16 vCPUs (Intel Xeon).", "r²SCAN single point with band energies (26 atoms, 3×3×3 k-mesh, bands at 8 k-points, spin-polarised): 30 s on 4 vCPUs (Intel Xeon).", "r²SCAN+SOC single point with band energies, 2 runs (26 atoms, 3×3×3 k-mesh): 84 s (bands at 8 k-points) and 7.1 min (with a search for the band edges over many further k-points) on 16 vCPUs (Intel Xeon).", "Together these used 3.6 vCPU-hours."]}}